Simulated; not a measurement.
{"formula": "RbKGe2Br6", "space_group": "C2/c", "property": "electric field gradients and quadrupole couplings", "method": {"name": "r²SCAN+rVV10", "program": "dft", "known_error": "In our tests on 74 crystals, 83 quadrupole couplings of various elements lay typically 10% from the measured ones, and within 25% four times in five, though small ones can be far off."}, "notes": ["The gradients are for atoms at rest. Vzz is the tensor's principal value of largest size. A coupling is the size of eQVzz/h, for the isotope's tabulated quadrupole moment Q (Stone, IAEA, INDC(NDS)-0833, 2021). A site's number counts its element's sites in the structure's order.", "The remaining notes are on the crystal's structure and ground state.", "The gap of a halide in r²SCAN+rVV10 is typically 25 to 35% too narrow, by our tests."], "values": {"sites": {"Rb": {"Vzz_1e21_V_per_m2": 4.01, "asymmetry": 0.06, "isotope": "87Rb", "quadrupole_coupling_size_MHz": 13.0, "highest_NQR_line_MHz": 6.48}, "K": {"Vzz_1e21_V_per_m2": -0.53, "asymmetry": 0.38, "isotope": "39K", "quadrupole_coupling_size_MHz": 0.773, "highest_NQR_line_MHz": 0.396}, "Ge": {"Vzz_1e21_V_per_m2": -7.75, "asymmetry": 0.27, "isotope": "73Ge", "quadrupole_coupling_size_MHz": 36.7, "highest_NQR_line_MHz": 6.08}, "Br1": {"Vzz_1e21_V_per_m2": 29.5, "asymmetry": 0.04, "Vzz_axis": "towards a neighbouring Ge", "isotope": "79Br", "quadrupole_coupling_size_MHz": 221, "highest_NQR_line_MHz": 110}, "Br2": {"Vzz_1e21_V_per_m2": 31.0, "asymmetry": 0.19, "Vzz_axis": "towards a neighbouring Ge", "isotope": "79Br", "quadrupole_coupling_size_MHz": 231, "highest_NQR_line_MHz": 116}, "Br3": {"Vzz_1e21_V_per_m2": 27.2, "asymmetry": 0.06, "Vzz_axis": "towards a neighbouring Ge", "isotope": "79Br", "quadrupole_coupling_size_MHz": 203, "highest_NQR_line_MHz": 102}}}, "structure": {"cell": {"a": 10.639, "b": 16.024, "c": 10.105, "beta": 118.76}, "sites": [["Rb", "4e", 0, 0.0804, 0.25], ["K", "4e", 0, 0.7371, 0.25], ["Ge", "8f", 0.1318, 0.3969, 0.1854], ["Br", "8f", 0.1076, 0.091, 0.6315], ["Br", "8f", 0.1533, 0.445, 0.964], ["Br", "8f", 0.1471, 0.2432, 0.1387]], "relaxed_in": "r²SCAN+rVV10", "starting_structure": "a calculated one from the Alexandria database"}, "ground_state": {"method": "r²SCAN+rVV10", "program": "dft", "energy_above_hull_meV_per_atom": 50, "magnetic_order": "none"}, "notes_on_the_results": {"notes": ["By Löwdin's projections, Br1's p orbital along the axis of Vzz holds 1.59 electrons, and the two across it 1.93 each on average; Br2's p orbital along the axis of Vzz holds 1.56 electrons, and the two across it 1.91 each on average; Br3's p orbital along the axis of Vzz holds 1.61 electrons, and the two across it 1.93 each on average. These counts move charge from anions to cations, so they compare only between sites with like neighbours, and to about 0.03 electron. In our tests such counts followed large changes of a gradient, but not always those of about 10%."]}, "run_times": {"this_property": ["r²SCAN+rVV10 single point with electric field gradients (20 atoms, 60 k-points): 26 s on 16 vCPUs (Intel Xeon).", "r²SCAN+rVV10 single point (20 atoms, 60 k-points): 33 s on 16 vCPUs (Intel Xeon).", "Together these used 16 vCPU-minutes."]}}